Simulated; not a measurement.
{"formula": "Cs2MnF5", "space_group": "P4/mmm", "property": "electric field gradients and quadrupole couplings", "method": {"name": "r²SCAN+U (U = 1.7 eV on Mn)", "program": "dft", "known_error": "In our tests on 74 crystals, none a known magnet or with a U, 83 quadrupole couplings lay typically 10% from the measured ones, but small ones can be far off, and in four salts with nearly degenerate d orbitals Fe's Mössbauer splittings were mostly 1.6 to 3 times too large."}, "notes": ["The gradients are for atoms at rest. Vzz is the tensor's principal value of largest size. A coupling is the size of eQVzz/h, for the isotope's tabulated quadrupole moment Q (Stone, IAEA, INDC(NDS)-0833, 2021). A site's number counts its element's sites in the structure's order.", "The gradients are those of the magnetic state, whose order, uneven filling of the orbitals or slight distortion can give a site a gradient or an asymmetry that the structure's symmetry forbids. Where it makes a site's atoms differ, the largest is given. An NQR line leaves out the hyperfine field of that order, which would split it.", "The remaining notes are on the crystal's structure and ground state.", "In our tests on five chlorides and bromides, the gap in r²SCAN with a U was up to 1.5 eV too narrow. We have tested no fluoride, whose gap may be several eV too narrow.", "r²SCAN+U can choose the wrong magnetic order, or give one to a crystal that really has none."], "caution": "The crystal's structure or ground state is in some doubt; see the notes after the results.", "values": {"sites": {"Cs": {"Vzz_1e21_V_per_m2": 11.4, "asymmetry": 0.31, "isotope": "133Cs", "quadrupole_coupling_size_MHz": 0.946, "highest_NQR_line_MHz": 0.201}, "Mn": {"Vzz_1e21_V_per_m2": -5.49, "asymmetry": 0.0, "Vzz_axis": "along c", "isotope": "55Mn", "quadrupole_coupling_size_MHz": 43.8, "highest_NQR_line_MHz": 13.1}, "F1": {"Vzz_1e21_V_per_m2": 7.15, "asymmetry": 0.0}, "F2": {"Vzz_1e21_V_per_m2": 9.42, "asymmetry": 0.11}}}, "structure": {"cell": {"a": 6.382, "c": 4.268}, "sites": [["Cs", "2e", 0, 0.5, 0.5], ["Mn", "1a", 0, 0, 0], ["F", "1b", 0, 0, 0.5], ["F", "4j", 0.2068, 0.2068, 0]], "relaxed_in": "r²SCAN+U (U = 1.7 eV on Mn)", "starting_structure": "a calculated one from the Materials Project"}, "ground_state": {"method": "r²SCAN+U", "program": "dft", "energy_above_hull_meV_per_atom": 0, "magnetic_order": "antiferromagnetic"}, "notes_on_the_results": {"notes": ["By Löwdin's projections, Mn's d orbitals hold 4.89 electrons, and dxy + dx²−y² − (dxz + dyz)/2 − dz² is −0.52, with z along the axis of Vzz. These counts move charge from anions to cations, so they compare only between sites with like neighbours, and to about 0.03 electron. A positive imbalance makes Vzz more positive, but uneven p orbitals, which aren't counted, often outweigh it.", "The remaining notes are on the crystal's structure and ground state.", "An estimate puts this formula's other structure higher. It rests on a stored DFT result in the DFT code's r²SCAN+U+rVV10, shifted by a fit to the scale of the DFT code's r²SCAN+U. Only the shift depends on a structure that a learned potential relaxed.", "The electrons with a U may settle in several states, and this is the lowest that a search found in this cell."]}, "run_times": {"this_property": ["r²SCAN+U single point with electric field gradients (16 atoms, 5×5×5 k-mesh, spin-polarised): 26 s on 4 vCPUs (AMD EPYC).", "r²SCAN+U single point (16 atoms, 5×5×5 k-mesh, spin-polarised): 30 s on 4 vCPUs (AMD EPYC).", "Together these used 3.7 vCPU-minutes."]}}